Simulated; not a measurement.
{"material": "amorphous Al₀.₉Ta₀.₁O₁.₆ on 4H-SiC", "family": "amorphous insulators on GaN and silicon carbide", "design": {"channel": "4H-SiC", "host": "Al", "guest": "Ta", "share": 0.1, "nitrogen": 0}, "what": "band alignment of amorphous Al₀.₉Ta₀.₁O₁.₆ on 4H-SiC(0001)", "method": "The line-up is the mean of 10 stacks in r²SCAN, and the insulator's edges are the median of 6 vibrating cells in dielectric-dependent PBE0. All were quenched with the learned potential PET-MAD. The channel's edges are HSE06's, with spin–orbit coupling. The code is our DFT code, but for the channel's lattice and spin–orbit shift and the permittivity, which are VASP's. The interfaces are abrupt, with no interlayer. A stack has a gap if r²SCAN gives it over 0.3 eV at its one k-point. The others are averaged in, and the barriers are unsound if they are the majority. VASP is version 6.6.1, in our patched build r9 for the channel, and our patched build r10 for the permittivity. Stacks and cells of the glass are tested by their structures, with limits of our own, and those that fail are left out of the means. A stack fails if no chain of bonds leads through its insulator, if it holds a molecule of N₂, or if it partly crystallised. A cell of the glass fails for either of the last two reasons, and also counts as partly crystallised if neighbouring cations' bond-order vectors q₆ overlap by over 0.5 on average. One with a bond between two anions is also run in r²SCAN on 2×2×2 k-points, and fails unless it has a gap of at least 0.5 eV there. Any that fail several tests are counted under only one. The method's own check against measurements was made without these tests. In 4 of the 6 cells of the glass that count, the conduction edge passes over a different number of empty levels in the snapshot than at rest, so its shift with the vibrations is partly a change of level. PET-MAD gives forces in two ways, as the gradient of its energy and by a quicker direct prediction, which needn't agree with it. The glass alone was quenched with the gradient. The stacks, and the glasses in the method's own check against measurements, were quenched with the direct forces. On average, the middles of the stacks' films are 89% as dense as the glass. The optical permittivity is from r²SCAN in VASP.", "check_against_measurements": {"summary": "Barriers for holes were compared with 18 photoemission values from three groups, mostly of simple oxides on GaN. A change of insulator within one group's values was 0.63 eV off, against 1.03 eV for predicting no change, but among the metal oxides alone it was hardly better than predicting no change. Barriers for electrons failed the same check (1.6 eV off, no better than no change), and oxynitrides, the interface's own dipole and the other properties are unchecked.", "properties": {"barrier for holes": {"bar": "missed, with an error in a change of 0.63 eV, where 0.5 was allowed and predicting no change gives 1.03", "least_change_taken_as_resolved": "0.65 eV"}}, "failed": {"barrier for electrons": "an error in a change of 1.63 eV, against a bar of 0.50 and 1.60 for predicting no change"}}, "known_limit": "Against 12 measured cases on GaN and SiC, ten of this method's conduction edges were within about 0.8 eV, as often high as low. MgO's was about 3 eV too low, and that of an oxide of Al and Ti 1.5 eV too high. So a change in the barrier for electrons between insulators was no better than predicting none.", "caveats": ["By our own rule, a cell is partly crystallised if its cations' strongest Bragg peak is over half a perfect crystal's. Glassy ones have 0.15 to 0.4 of it, and some lie between.", "The hybrid's gaps of these glasses can miss those of real films by about 2 eV either way. Silica's is 9.9 eV against a measured 8.9 (Afanas'ev and Stesmans, 2000), and MgO's barriers on GaN are 2.3 eV for holes and 0.1 for electrons, against a measured 1.2 and 2.8 (Supardan and colleagues, 2019)."], "against_photoemission": "This very pair wasn't compared. In the check's Al₂O₃ on 4H-SiC, the insulator's conduction edge over the channel's valence edge is 0.82 eV below one group's measured value, and the barrier for holes is 0.71 eV above one group's measured value. This design may miss by another amount.", "percent_of_stacks_with_a_gap": 100.0, "channel_gap_ev": 3.137, "values": {"electron_barrier_ev": 1.239, "hole_barrier_ev": 2.776, "insulator_gap_ev": 7.153, "density_g_cm3": 3.754, "optical_permittivity": 2.881}, "standard_errors_of_sampling": {"electron_barrier_ev": 0.086, "hole_barrier_ev": 0.108, "insulator_gap_ev": 0.056, "density_g_cm3": 0.049, "optical_permittivity": 0.034}, "tests_of_the_structures": {"stacks": {"calculated": 10, "passed": 10}, "cells_of_the_glass": {"calculated": 6, "passed": 6}}, "definitions": "The barrier for holes is the channel's valence edge less the insulator's, and that for electrons is the insulator's conduction edge less the channel's. By our own rule, the glass's valence edge passes over one filled level for every 20 anions, which in oxides usually puts it 0.2 to 0.7 eV under the highest, and with nitrogen can put it further. Its conduction edge passes over up to as many empty levels that are spread over fewer than ten atoms.", "run_times": ["r²SCAN and HSE06 on the channel's crystal in our DFT code (8 atoms): 8 s on 16 vCPUs (Intel Xeon).", "melt and quench of the insulator on the channel with PET-MAD, 10 runs (289 atoms): 625 to 1,471 s each on 16 vCPUs (AMD EPYC, Intel Xeon).", "r²SCAN relaxation of the stack in our DFT code, 10 runs (385 atoms): 147 to 243 s each on 16 vCPUs (AMD EPYC).", "melt, quench and vibrations of the glass with PET-MAD, on its energy's gradient, 6 runs (120 atoms): 2,343 to 4,882 s each on 4 vCPUs (AMD EPYC, Intel Xeon).", "r²SCAN relaxation of the glass in our DFT code, 6 runs (120 atoms): 90 to 386 s each on 16 vCPUs (AMD EPYC, Intel Xeon).", "levels of the glass in our DFT code, once with HSE06 and twice with dielectric-dependent PBE0, 6 runs (120 atoms): 142 to 368 s each on 16 vCPUs (AMD EPYC)."]}